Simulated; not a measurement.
{"formula": "Sr2Pt4GeSi3", "space_group": "P-4m2", "property": "orbital make-up of the electronic states", "method": {"name": "r²SCAN, with Löwdin's projections of the states", "program": "our DFT code", "known_error": "In our tests on 61 crystals, our DFT code and VASP agreed within 0.05 eV on a centre and 1 point on a share nine times in ten, but another choice of orbitals often changes a share by 10 to 60% of itself, and typically moves a centre by 0.1 eV, or by 0.3 for an early metal's d and 0.7 for a metal's p."}, "notes": ["Our DFT code projects the states on free atoms' orbitals, made orthogonal by Löwdin's method, and our own script averages over energy, so counts and shares are approximate.", "A shell's centre is the mean energy of the middle 80% of its filled states, over all its element's atoms, and its marks are the means around their 10% and 90% points. Its count includes its share of the bonds, so a formally empty shell has one too.", "Energies are from the Fermi level, and states are counted down to −12 eV, or −17 for Ge 4s, Ge 4p and Si 3p. A shell may have gaps between its marks, so its centre is a mean and needn't be a level. Weight in a distant band can pull a mark far out, and the centre too.", "Densities of states are of both spins, and are converged to about 5%, except beside narrow peaks and in dips. Those at the Fermi level are averaged over about 0.1 eV, so beside a steep edge they take in its tail.", "The rest of the states lies in shells that aren't named, such as most elements' outer s, or in no orbital, as between the atoms. Most metals' empty p shells aren't projected on, so their neighbours' counts and shares take in part of that weight.", "The empty d shell of Sr is projected on for the shares, and not for the counts.", "The d shell of Sr is wide enough to take in part of the neighbours' states, so its weight at the Fermi level can be too high.", "These states are calculated without spin–orbit coupling, which would split Pt 5d."], "values": {"filled_shells": {"Pt 5d": {"electrons_per_atom": 9.0, "centre_eV": -4.06, "lower_mark_eV": -6.0, "upper_mark_eV": -2.0}, "Ge 4s": {"electrons_per_atom": 1.5, "centre_eV": -9.06, "lower_mark_eV": -11.2, "upper_mark_eV": -2.4}, "Ge 4p": {"electrons_per_atom": 3.0, "centre_eV": -3.7, "lower_mark_eV": -7.4, "upper_mark_eV": -0.5}, "Si 3p": {"electrons_per_atom": 3.0, "centre_eV": -3.83, "lower_mark_eV": -6.5, "upper_mark_eV": -0.5}}, "states_at_the_fermi_level_per_eV_per_atom": 0.41, "mean_states_per_eV_per_atom_in_ranges_from_the_fermi_level": {"−1.5 to 0 eV": 0.46, "−0.3 to 0 eV": 0.49, "0 to 0.3 eV": 0.38, "0 to 1.5 eV": 0.37}, "shares_at_the_fermi_level_percent": {"Si 3p": 31, "Pt 5d": 28, "Sr 4d": 19, "Ge 4p": 8, "Ge 4s": 1, "the rest": 13}, "states_at_the_fermi_level_per_eV_per_atom_of_its_element": {"Sr 4d": 0.39, "Pt 5d": 0.29, "Ge 4s": 0.032, "Ge 4p": 0.33, "Si 3p": 0.42}}, "structure": {"cell": {"a": 4.34, "c": 9.898}, "sites": [["Sr", "2g", 0, 0.5, 0.2536], ["Pt", "1a", 0, 0, 0], ["Pt", "1b", 0.5, 0.5, 0], ["Pt", "2g", 0, 0.5, 0.6271], ["Ge", "1c", 0.5, 0.5, 0.5], ["Si", "1d", 0, 0, 0.5], ["Si", "2g", 0, 0.5, 0.8769]], "relaxed_in": "r²SCAN", "starting_structure": "a calculated one from the Alexandria database"}, "ground_state": {"method": "r²SCAN", "program": "our DFT code", "energy_above_hull_meV_per_atom": 27, "magnetic_order": "none"}, "notes_on_the_results": {"notes": ["Within 1.5 eV of the Fermi level the density of states, per eV and atom and averaged over about 0.1 eV, is highest (0.69) at −0.60 eV. It stays above half of that from −1.18 to +1.28 eV. Within 1.5 eV of the Fermi level it is lowest (0.26) at the upper end of that range."]}, "run_times": {"this_property": ["Our DFT code, r²SCAN single point with density of states, 2 runs (10 atoms, 256 k-points, 1,575-point k-mesh for the density of states): 25 s each on 16 vCPUs (AMD EPYC).", "Of these, the runs added for the analysis of the shells (methods run: r²SCAN) used 6.7 vCPU-minutes.", "Of these, the runs added for the analysis of the Fermi level (methods run: r²SCAN) used 6.7 vCPU-minutes.", "A calculation may also rest on runs that weren't added for it."]}}